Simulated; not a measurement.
{"formula": "Y3Ni3Ge", "space_group": "C2/m", "property": "optical response and colour of a metal", "method": {"name": "r²SCAN", "program": "dft", "known_error": "In our tests on 21 metals, its reflectance near 633 nm missed the measured one by 4 percentage points in the median, but by 19 to 28 in copper, TiN and AuAl₂, and in an earlier test by 38 in VN."}, "notes": ["The spectrum is that of independent particles, without local fields or spin–orbit coupling. The free electrons' damping isn't calculated, but taken as 0.1 eV. The transitions between bands are smeared by 0.1 eV, and their lifetimes, which would smooth peaks and dips, are left out.", "A reflectance is a flat surface's at normal incidence, and the colour is that of its mirror reflection in daylight. They and ε are means over polarisations. The film is free-standing and has that mean ε, and the sunlight is AM1.5G. The sphere is far smaller than the wavelength, and a value for a range is a mean over photon energy.", "The lowest plasmon is taken as the first energy at which ε₁ rises through zero with an ε₂ under 2, or under 5 if that zero is sharp. The strongest peak of energy loss can lie far higher. Over 8 eV ε₁ often grazes zero, so the plasmon can be many eV wide, and another zero could have counted. Its energy hasn't been tested against measurement."], "values": {"unscreened_plasma_energy_of_free_electrons_eV": 2.87, "least_unscreened_plasma_energy_over_polarisations_eV": 1.89, "polarisation_of_plasmon_and_onset": "in the direction in which the crystal conducts best", "lowest_plasmon_eV": 14.23, "interband_onset_eV": null, "reflectance_percent": {"450 nm": 50, "550 nm": 56, "633 nm": 59, "650 nm": 59}, "permittivity_at_633_nm": {"ε1": -5.2, "ε2": 18}, "interband_ε2": {"0.5 eV": 72, "0.75 eV": 45, "1 eV": 35, "1.25 eV": 31, "1.5 eV": 26, "2 eV": 18, "3 eV": 10, "5 eV": 6.5}, "plasmonic_quality_−ε1/ε2_at_633_nm": 0.28, "colour_CIELAB": {"L*": 79, "a*": 1, "b*": 6, "C*": 6}, "sunlight_absorbed_by_an_opaque_piece_percent": 41, "daylight_through_a_10_nm_film_percent": 28, "width_of_hyperbolic_range_eV": 0.0, "absorption_of_a_small_sphere_in_water_um2_per_um3": {"400 to 700 nm": 20, "700 to 1350 nm": 5.2}, "mean_interband_ε2_from_800_to_2500_nm": 39}, "structure": {"cell": {"a": 10.221, "b": 4.034, "c": 13.919, "beta": 110.15}, "sites": [["Y", "4i", 0.0306, 0, 0.3872], ["Y", "4i", 0.1065, 0, 0.9237], ["Y", "4i", 0.2471, 0, 0.228], ["Ni", "4i", 0.3618, 0, 0.4581], ["Ni", "4i", 0.3989, 0, 0.9243], ["Ni", "4i", 0.4572, 0, 0.7716], ["Ge", "4i", 0.2577, 0, 0.6068]], "relaxed_in": "r²SCAN", "starting_structure": "a calculated one from the Alexandria database"}, "ground_state": {"method": "r²SCAN", "program": "dft", "energy_above_hull_meV_per_atom": 73, "magnetic_order": "none"}, "notes_on_the_results": {"notes": ["The free electrons' plasma energy is 2.87 eV (3.8 along b, 2.6 at 42° from c and 1.9 at 22° from a). The plasmon is given for light polarised in the direction in which the crystal conducts best. That polarisation's ε₁ first rises through zero at 4.63 eV, but with an ε₂ of 6.2 that is too damped to count as a plasmon. The lowest zero that is sharp, or has little loss, is the plasmon at 14.23 eV.", "For light polarised in the direction in which the crystal conducts best, the ε₂ of the transitions between bands is already over 1 at 0.3 eV, the lowest energy that is looked at, so no onset is given. A clear window, in which it stays under 1 just above the plasmon, is looked for only where the plasmon lies under 5 eV.", "At 633 nm, depending on the polarisation, the reflectance runs from 57 to 62%, a contrast of 6 points by the unrounded values.", "The absorption of a small sphere of it in water has no strong, clear peak between 0.5 and 5 eV, but rises to 66 μm² per μm³ by 5 eV. The sphere's plasmon needs ε₁ near −3.5 and a small ε₂.", "From 0.3 eV, the lowest energy that is looked at, to 1.14 eV, ε₁ is negative for one polarisation and positive for another, and that is the widest of several such stretches. But to count as hyperbolic it has to be larger in size than ε₂ in both, and no such range is 0.05 eV wide. Within that stretch it comes nearest at 0.38 eV, where ε is −73 + 91i along b and 18 + 82i at 22° from a."]}, "run_times": {"this_property": ["r²SCAN single point with independent-particle optics (14 atoms, 288 k-points, 144-point k-mesh for the optics, 242 bands, k·p interpolation between the k-points): 1.8 min on 16 vCPUs (AMD EPYC)."]}}